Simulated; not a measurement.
{"formula": "WIr2Zn", "space_group": "P4/mmm", "property": "Mössbauer parameters", "of": {"nucleus": "193Ir"}, "method": {"name": "r²SCAN", "program": "dft", "known_error": "These runs use's own PAW data, which differ from the ground state's."}, "notes": ["Spin–orbit coupling is left out, which can move the gradients at and beside W and Ir. In our tests it moved some heavy elements' by next to nothing, and Bi's in Bi₂Se₃ by over half.", "The line was fitted to shifts from −2.26 to +0.26 mm/s, so one outside that range may be further off."], "structure": {"cell": {"a": 2.825, "c": 7.157}, "sites": [["W", "1a", 0, 0, 0], ["Ir", "2h", 0.5, 0.5, 0.2542], ["Zn", "1b", 0, 0, 0.5]], "relaxed_in": "r²SCAN", "starting_structure": "a calculated one from the Alexandria database"}, "values": {"sites": {"Ir": {"isomer_shift_mm_per_s": 0.31, "quadrupole_splitting_mm_per_s": 2.33, "Vzz_1e21_V_per_m2": 15.1, "asymmetry": 0, "Vzz_axis": "along c"}}}, "ground_state": {"method": "r²SCAN", "program": "dft", "energy_above_hull_meV_per_atom": 0, "magnetic_order": "none"}, "notes_on_the_results": {"notes": ["The parameters are for atoms at rest. Velocities are for the γ ray of 73 keV. The splitting has the sign of eQVzz, for the ground level's tabulated quadrupole moment Q of +751 mb (Stone, IAEA, INDC(NDS)-0833, 2021).", "By Löwdin's projections in the DFT code, Ir's d orbitals hold 8.11 electrons, and dxy + dx²−y² − (dxz + dyz)/2 − dz² is −0.02, with z along the axis of Vzz. These counts move charge from anions to cations, so they compare only between sites with like neighbours, and to about 0.03 electron. A positive imbalance makes Vzz more positive, but uneven p orbitals, which aren't counted, often outweigh it.", "The isomer shift is against Ir metal, from the density at the nucleus by a straight line that is fitted to the measured shifts of 7 sites. So few sites make the known error itself unsure, and five of them are complex ions, which we calculated in salts of our own choice."]}, "run_times": {"this_property": ["r²SCAN single point with electric field gradients (4 atoms, 17,248 k-points): 92 s on 4 vCPUs (Intel Xeon).", "r²SCAN single point with electric field gradients on a coarser k-mesh as a check (4 atoms, 7,056 k-points): 35 s on 4 vCPUs (Intel Xeon).", "r²SCAN single point (4 atoms, 3,888 k-points): 18 s on 4 vCPUs (AMD EPYC).", "Together these used 9.7 vCPU-minutes."]}}